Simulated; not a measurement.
{"film": "amorphous In–Zn oxide (In:Zn = 1:3)", "defect": "one H in an oxygen vacancy", "method": "Plane-wave PAW DFT in VASP 6.6.1, with the potentials In_d, Ga_d_GW, Zn, O and H, at 450 eV, in a periodic amorphous cell of about 72 metal atoms, made self-consistent at the one k-point (¼, ¼, ¼). Each run begins with a rough one in PBEsol, which in a charged cell gives a BRMIX warning, as it starts from neutral atoms. Every run is a single point at a structure that r²SCAN relaxed in our DFT code, in a cell that a learned potential had quenched. A defect's structure is a minimum from a search about one site. It needn't be the lowest there, nor its charge the stable one. The cell has one defect for about 100 O, and a uniform background cancels any charge. Its O are matched to the perfect film's by the least movement, which also names any vacant site, and a distance from the defect is from the nearest of that site and its H. r²SCAN and LAK are meta-GGAs, and HSE06 is a screened hybrid. A quadrupole coupling, as NMR sees it, is C_Q = eQV_zz/h, where V_zz is the largest principal value in size of the electric field gradient at the nucleus, with the atoms at rest and no spin. η is that tensor's asymmetry, from 0 to 1, and near 1 the sign of C_Q means little. Q is 2.85783 for ²H, −25.58 for ¹⁷O, 772 for ¹¹⁵In, 107 for ⁷¹Ga and 122 for ⁶⁷Zn, in mb (Pyykkö, Mol. Phys. 116, 1328, 2018), the last good to 8%. The cores are frozen, so their polarisation is left out. The atoms described are any H, any hydroxyl's O, the nearest metal to any H on metal and, where electrons are trapped, the nearby metal or pair of metals whose spheres gain most s electrons in r²SCAN. Beside an H, those must also match the metals that hold the electrons in our DFT code. If that leaves no O or no metal, the most changed one is added, which is that within 4 Å whose 1s level the defect moves most, up or down. In, Ga and Zn count as bonded to O within 2.65, 2.35 and 2.5 Å, and to H within 2.45, 2.2 and 2.25, and H to O within 1.3.", "film's_making": "The film is modelled by 7 cubic, periodic and stoichiometric cells of 153 atoms, with no surface and no hydrogen of their own. A learned potential cooled each from a melt, at 30 K/ps from 1,900 to 700 K, at no pressure. Most compositions were cooled more slowly, but those like this one then tend to crystallise. 3 more of this film's cells were dropped for beginning to crystallise. r²SCAN relaxed the cells to zero pressure, though a cube keeps a shear stress of about 1 GPa, and aged them: it put a vacancy (neutral, and +2) or a proton at each O, or a hydride beside each metal atom, relaxed, undid that and relaxed again, and kept any form that was over 0.04 eV lower with no O–O or metal–metal bond. A wider search can still find lower ones. A sputtered or ALD film isn't made so, and its structure may differ.", "known_errors": "Against PySCF's r²SCAN with all electrons in 11 small molecules, the gradients at In, Ga and Zn were on average 10 to 12% too small with the usual potentials, and 2 to 4% with semicore ones, which free the next s and p shells. With either they were about 4% too small at O, and 3% too large at H. In four cells of amorphous InGaZnO₄, semicore potentials raised In's by 10%, Ga's by 9% and Zn's by 4%. No value here is corrected for that. In five defects' cells with the usual potentials, a cutoff of 600 eV or four k-points moved an element's in r²SCAN by under 1% on average. No larger cell was tried, and no second code has repeated a film.", "lab_check": "Against seven measured couplings of Zn, Ga and O in crystalline oxides and hydroxides, r²SCAN's median miss was 20%, which misses our bar of 15%, LAK's 20% and HSE06's 18%. r²SCAN's were 20 to 26% too small at three Ga, 43% at the one Zn, and up to 17% too large at three O. With semicore potentials, which we tried afterwards, its median miss was 18%. We found none at In or H, or in a film.", "series": "Quadrupole couplings: single H atoms in oxygen vacancies in amorphous In–Zn oxide (In:Zn = 1:3)", "cell": {"name": "cell 7, site 83", "atoms_with_no_defect": "In18 Zn54 O81", "side_Å": 12.42, "film's_density_g/cm³": 6.03}, "charge": "−1", "hydrogen_is": "H on metal", "metals_about_the_vacant_site_in_the_perfect_film": "InZn3", "atoms_within_4_Å_of_the_defect_or_described_below,_by_their_numbers_in_this_cell,_xyz_in_Å": "the vacant site: 1.36 1.75 -1.99; H 152: 0.00 0.00 0.00; Zn 55: 1.23 0.55 -2.76; Zn 33: 2.47 2.44 -1.30; Zn 21: 0.12 0.66 1.47; Zn 52: 0.51 -1.58 0.07; In 0: -0.64 2.18 -1.46; O 96: -1.34 -1.85 -0.89; Zn 66: 2.12 2.83 -4.06; O 93: -0.40 2.39 0.59; O 138: -0.79 0.51 -2.81; O 77: 3.42 3.37 -2.75; O 101: 2.35 -1.27 0.56; O 86: 1.72 1.03 -4.69; O 134: -2.58 -0.12 1.50; O 135: 2.01 -1.19 -2.37; O 145: 3.78 1.35 -0.19; O 76: -0.37 4.25 -1.65; O 146: 0.07 -0.78 2.97; Zn 37: 3.26 -0.53 -0.93; O 148: 1.82 1.39 2.30; O 103: 2.48 3.79 0.29; O 129: 0.43 3.52 -4.73; Zn 27: -1.63 -1.39 -2.74; O 125: 0.21 -3.34 0.97; In 12: -3.34 -1.18 -0.10; Zn 23: 0.64 4.11 0.75; Zn 46: -0.07 1.63 -5.41; Zn 25: -1.93 -1.13 3.00; In 3: 2.76 -0.59 2.48; Zn 41: -0.55 4.64 -3.49; Zn 28: -1.40 -3.62 -0.02; Zn 45: 3.31 2.37 1.43; Zn 47: -1.87 3.15 1.59", "about_this_form": ["In r²SCAN this form's highest filled level lies over the conduction edge or within 0.3 eV of it, so in a larger cell the band may take its electrons.", "Its H is bonded as at charge +1, and metals nearby trap the two further electrons. Except in Ga-rich films with no In, such forms nearly always lie over their site's form at +1 in HSE06, even with the Fermi level at the conduction edge."], "nuclei": [{"nucleus": "²H of atom 152", "is": "an H on metal", "neighbours_(and_how_many_O_each_metal_has)": "Zn at 1.62 Å (3 O), Zn at 1.66 Å (3 O); nearest O at 2.45 and 2.49 Å", "C_Q_MHz": {"r²SCAN": 0.054, "LAK": 0.055, "HSE06": 0.055}, "η": {"r²SCAN": 0.96, "LAK": 0.97, "HSE06": 0.96}}, {"nucleus": "¹⁷O of atom 101", "is": "the most changed O within 4 Å", "neighbours_(and_how_many_O_each_metal_has)": "Zn at 1.89 Å (4 O), Zn at 1.94 Å (3 O), In at 2.08 Å (5 O)", "from_the_defect_Å": 2.73, "in_the_perfect_film": "Zn at 1.86 Å (3 O), Zn at 2.00 Å (4 O), Zn at 2.10 Å (4 O), In at 2.20 Å (5 O)", "moved_from_there_Å": 0.93, "in_the_perfect_film_in_r²SCAN": {"C_Q_MHz": 3.8, "η": 0.57}, "C_Q_MHz": {"r²SCAN": 4.5, "LAK": 4.18, "HSE06": 4.71}, "η": {"r²SCAN": 0.51, "LAK": 0.5, "HSE06": 0.53}}, {"nucleus": "⁶⁷Zn of atom 21", "is": "the nearest metal to an H on metal", "neighbours": "O at 2.00, 2.02 and 2.08 Å; H at 1.62 Å; nearest metal Zn at 2.68 Å", "from_the_defect_Å": 1.62, "in_the_perfect_film": "O at 1.91, 2.01, 2.03 and 2.10 Å; nearest metal Zn at 2.84 Å", "moved_from_there_Å": 0.23, "in_the_perfect_film_in_r²SCAN": {"C_Q_MHz": -22.7, "η": 0.57}, "C_Q_MHz": {"r²SCAN": 28.2, "LAK": 28.8, "HSE06": 28.7}, "η": {"r²SCAN": 0.3, "LAK": 0.31, "HSE06": 0.32}}, {"nucleus": "⁶⁷Zn of atom 55", "is": "a metal with a share of the trapped electrons", "neighbours": "O at 1.94, 2.02 and 2.04 Å; nearest metal Zn at 2.69 Å", "from_the_defect_Å": 1.44, "in_the_perfect_film": "O at 1.93, 1.95, 1.97 and 2.02 Å; nearest metal Zn at 2.83 Å", "moved_from_there_Å": 0.6, "s_electrons_gained_in_r²SCAN": 0.05, "in_the_perfect_film_in_r²SCAN": {"C_Q_MHz": 17.6, "η": 0.52}, "C_Q_MHz": {"r²SCAN": -11.6, "LAK": -11.7, "HSE06": -12.1}, "η": {"r²SCAN": 0.21, "LAK": 0.1, "HSE06": 0.09}}], "other_atoms_within_4_Å": {"columns": "the atom (and its neighbours), its distance from the defect in Å, C_Q in MHz in the perfect film in r²SCAN, the same here in r²SCAN, LAK and HSE06, and η here in r²SCAN", "rows": ["Zn 33 (3 O, was 4 O) 1.47 -15.5 13.8 14.7 14.7 0.34", "Zn 52 (3 O and 1 H, was 3 O) 1.66 44.6 44.8 45.8 45.5 0.08", "In 0 (4 O, was 5 O) 2.11 192 -169 -164 -179 0.75", "O 96 (InZn3) 2.45 -3.59 -3.03 -2.94 -3.12 0.85", "Zn 66 (4 O) 2.46 -22.6 -23.8 -24.0 -25.0 0.97", "O 93 (InZn3) 2.49 -1.95 1.29 1.17 1.40 0.91", "O 138 (In2Zn2) 2.62 3.70 3.82 3.57 3.94 0.56", "O 77 (Zn4) 2.73 2.98 3.05 2.81 3.13 0.29", "O 86 (InZn3) 2.81 -3.35 -3.49 -3.28 -3.71 0.48", "O 134 (InZn2) 2.99 3.58 3.33 3.15 3.45 0.62", "O 135 (Zn4) 3.04 -1.39 -2.33 -2.19 -2.42 0.88", "O 145 (InZn3) 3.04 3.53 4.28 3.99 4.46 0.72", "O 76 (InZn2, was InZn3) 3.06 3.30 3.54 3.20 3.67 0.30", "O 146 (InZn3) 3.07 1.46 -1.30 -1.28 -1.37 0.77", "Zn 37 (4 O) 3.16 33.1 23.6 24.1 23.8 0.68", "O 148 (InZn3) 3.24 3.54 3.59 3.39 3.72 0.62", "O 103 (Zn4) 3.26 -2.05 -1.94 -1.87 -1.96 0.36", "O 129 (InZn3) 3.40 -1.60 -1.36 -1.27 -1.47 0.84", "Zn 27 (4 O, was 5 O) 3.48 29.4 31.0 31.6 31.4 0.38", "O 125 (InZn3) 3.48 -1.96 -2.42 -2.23 -2.54 0.86", "In 12 (5 O) 3.54 -198 -175 -172 -185 0.70", "Zn 23 (4 O, was 5 O) 3.69 23.6 32.5 33.2 33.0 0.40", "Zn 46 (5 O, was 4 O) 3.71 -17.3 -18.1 -18.6 -18.6 0.73", "Zn 25 (4 O) 3.74 -18.4 -19.2 -19.5 -20.1 0.69", "In 3 (5 O) 3.76 -85 134 133 -141 0.97", "Zn 41 (4 O) 3.77 16.7 18.3 18.8 19.0 0.87", "Zn 28 (4 O) 3.88 24.6 20.9 21.3 21.4 0.73", "Zn 45 (4 O) 3.99 14.4 -12.8 -13.1 -13.3 0.65", "Zn 47 (4 O) 3.99 24.9 28.7 29.2 29.2 0.59"]}, "run_times": ["r²SCAN ground state, with core levels and field gradients, in VASP, 2 runs (153 atoms): 355 to 539 s each on 16 vCPUs (AMD EPYC, Intel Xeon).", "LAK ground state, with core levels and field gradients, in VASP (153 atoms): 680 s on 16 vCPUs (AMD EPYC).", "HSE06 ground state, with core levels and field gradients, in VASP (153 atoms): 2,462 s on 16 vCPUs (AMD EPYC)."]}